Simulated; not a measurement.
{"formula": "Tl4Si5O12", "space_group": "C2/c", "property": "elastic stiffness", "method": {"name": "r²SCAN, from the stresses under small strains with the atoms relaxed, at 0 K", "program": "dft", "known_error": "In our tests of r²SCAN on semiconductors and insulators without moments, the bulk modulus was typically 6% from the measured one (167 crystals), and the shear modulus 4%, mostly too high (57)."}, "notes": ["The values leave out spin–orbit coupling.", "The remaining notes are on the crystal's structure and ground state.", "The gap in r²SCAN is typically 20 to 30% too narrow, by our tests.", "With spin–orbit coupling a gap in r²SCAN is usually too narrow, so it needn't be nearer the real one than the gap without."], "caution": "Some of these results are doubtful; see the notes after them.", "structure": {"cell": {"a": 9.233, "b": 11.665, "c": 13.212, "beta": 94.71}, "sites": [["Tl", "8f", 0.1018, 0.0297, 0.3771], ["Tl", "8f", 0.1683, 0.202, 0.6307], ["Si", "4e", 0, 0.4899, 0.25], ["Si", "8f", 0.0574, 0.3048, 0.0814], ["Si", "8f", 0.2261, 0.3926, 0.8974], ["O", "8f", 0.0512, 0.4127, 0.1588], ["O", "8f", 0.0936, 0.238, 0.4377], ["O", "8f", 0.1061, 0.3557, 0.9748], ["O", "8f", 0.1352, 0.4304, 0.7911], ["O", "8f", 0.1652, 0.0093, 0.0592], ["O", "8f", 0.1865, 0.2226, 0.1327]], "relaxed_in": "r²SCAN", "starting_structure": "a measured one from the Crystallography Open Database"}, "values": {"bulk_modulus_GPa": null, "shear_modulus_GPa": null, "young_modulus_GPa": null, "poisson_ratio": null, "elastically_stable": null, "elastic_constants_GPa": null, "density_g_per_cm3": 5.39}, "ground_state": {"method": "r²SCAN", "program": "dft", "energy_above_hull_meV_per_atom": 0, "magnetic_order": "none"}, "notes_on_the_results": {"notes": ["A strain of about 1% moves atoms by up to 0.23 Å, too far for the stresses to be taken as linear in it, so there are no reliable elastic constants. The crystal is very soft along that motion, or unstable. Atoms of the site O3, counting that element's sites in the structure's order, move furthest, one of them roughly along [1−20], under the strain ε₂ = −1%, ε₄ = +1.5% (x along a and y in the plane of a and b).", "A linear fit to the stresses all the same gives, in GPa, C₁₁ = 56.6, C₁₂ = 24.4, C₁₃ = 20.2, C₂₂ = 58.6, C₂₃ = 22.3, C₃₃ = 40.1, C₄₄ = 19.8, C₅₅ = 23.5, C₆₆ = 16.8, C₁₅ = 3.9, C₂₅ = 5.7, C₃₅ = 17.5, C₄₆ = −5.8 (atoms relaxed under strains of about 1%, x along a and y in the plane of a and b). Hill's mean of those gives a bulk modulus of 28.2 GPa and a shear modulus of 15.9 GPa. These numbers may be far off, and don't count as results.", "The remaining notes are on the crystal's structure and ground state.", "The ground state's band edges weren't searched for again with spin–orbit coupling, so its gap with that may be too wide."]}, "run_times": {"this_property": ["r²SCAN relaxation in a fixed cell for the elastic constants, 4 runs (42 atoms, 30 k-points): from 81 s (7 steps) to 3.8 min (6 steps) on 4 vCPUs, summing to 8.5 min.", "r²SCAN relaxation in a fixed cell for the elastic constants, 3 runs (42 atoms, 30 k-points): from 6 s (11 steps) to 7 s (12 steps) on one H100 GPU, summing to 19 s.", "r²SCAN relaxation in a fixed cell for the elastic constants (42 atoms, 30 k-points, 12 steps): 4.5 min on 16 vCPUs (Intel Xeon).", "Together these used 1.8 vCPU-hours and 19 s of an H100."]}}